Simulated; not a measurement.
{"formula": "PrRu4P12", "space_group": "Im-3", "property": "the elastic constants, and the bulk, shear and Young's moduli", "method": {"name": "small strains, starting from the crystal as relaxed in BLYP", "program": "our DFT code", "run_in": "BLYP", "as_run": ["Our DFT code strained the relaxed crystal, in BLYP."], "in_general": "The cell is strained slightly along each independent direction, its atoms are relaxed, and the elastic constants are read from the stresses, in the ground state's own method and magnetic order. The moduli are Hill's means for a dense polycrystal at 0 K. They say how a perfect crystal gives at first, and nothing of when it yields or breaks. Our DFT code, VASP or ABINIT gives the forces and stresses, and our own scripts fit the constants to them. Outside our DFT code they also relax the atoms, and they correct VASP's stress for its cutoff.", "caveats": ["Our PAW files hold the 4f electrons of Pr in the core, as those of a trivalent ion, so its 4f moments and levels are left out unless a method treats that shell by name."]}, "notes": ["Our DFT code strained the relaxed crystal, in BLYP."], "structure": {"cell": {"a": 8.26}, "sites": [["Pr", "2a", 0, 0, 0], ["Ru", "8c", 0.25, 0.25, 0.25], ["P", "24g", 0, 0.1428, 0.3571]], "relaxed_in": "BLYP", "starting_structure": "a calculated one from the Materials Project"}, "values": {"bulk_modulus_in_GPa": 135, "shear_modulus_in_GPa": 92, "Young's_modulus_in_GPa": 225}, "notes_on_the_results": {"notes": ["Elastic constants in GPa (atoms relaxed under strains of about 2%): C₁₁ = 252, C₁₂ = 76.5, C₄₄ = 94.8.", "A polycrystal, by Hill's mean: bulk modulus 135 GPa, shear modulus 91.9 GPa, Young's modulus 225 GPa, Poisson's ratio 0.22."]}, "run_times": {"this_calculation": ["Our DFT code, BLYP relaxation in a fixed cell for the elastic constants, 2 runs (17 atoms, 10×10×10 k-mesh, 5 steps): 78 s to 2.4 min each on 16 vCPUs."]}}